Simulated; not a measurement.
{"formula": "Ba2WMoO8", "space_group": "I-4", "property": "lattice thermal conductivity", "of": {"temperature_K": 600}, "method": {"name": "the phonons' Boltzmann equation with three-phonon, four-phonon and isotope scattering, and wave-like tunnelling between branches, on forces from r²SCAN", "program": "The DFT code, phono3py 4.13 and FourPhonon 1.3, with our own scripts for the force constants", "known_error": "In our test of r²SCAN near 300 K on 7 crystals with such strongly damped phonons, it was typically a factor of 1.4 from the measured value, and mostly too low."}, "notes": ["W and Mo are ordered here on sites with like surroundings, over which a real sample may mix them at random. The conductivity is the ordered model's. Scattering by disorder is left out, so the disordered alloy's may be several times lower, above all where it mixes unlike masses.", "The conductivity is a mean over directions, for the perfect lattice as it is at 0 K, whether or not that survives to this temperature.", "The force constants were fitted to the forces in 118 randomly displaced supercells, with Born charges found by perturbation theory with r²SCAN.", "The strongest bonds set the cubic forces' share, which says little of a loosely held atom.", "The carriers' medians are weighted by the heat that each mode carries, and that of the free path needn't be the product of the other two. These medians follow whichever modes still carry the heat, so more scattering can raise them.", "Branches are counted from the lowest at each wavevector.", "The phonons' mesh has 810 wavevectors, and a listed mode's share of the heat is that of all its equivalent wavevectors together. The modes nearest Γ also stand for the longer waves that the mesh misses, so their shares, and those of the lowest frequencies, depend on the mesh. The four-phonon rates are sampled at random, so the lifetime and share of a mode that is scattered mostly that way can be far off.", "Tunnelling between branches is in the conductivity, and is left out of the shares of the heat and of the medians.", "An element's sites are numbered in the order in which the structure lists them.", "Wavevectors q are in the reciprocal axes of the conventional cell.", "The values leave out spin–orbit coupling.", "The remaining notes are on the crystal's structure and ground state.", "In a wide-gap oxide of Ti, V, Nb, Ta, Mo or W, the gap in r²SCAN is typically 0 to 15% below the measured edge of absorption, by our tests."], "caution": "Some of these results are doubtful; see the notes after them.", "values": {"conductivity_W_per_m_K": 1.3, "conductivity_by_axis_W_per_m_K": {"a": 1.3, "b": 1.3, "c": 1.2}, "isotopically_pure_conductivity_W_per_m_K": 1.3, "conductivity_in_100_nm_grains_W_per_m_K": 1.1, "conductivity_by_axis_within_one_100_nm_grain_W_per_m_K": {"a": 1.2, "b": 1.2, "c": 1.1}, "frequency_below_which_heat_is_carried_in_100_nm_grains_cm-1": {"50%": 47, "90%": 291}, "percent_of_heat_by_the_lowest_three_branches_in_100_nm_grains": 71, "lattice_thermal_diffusivity_mm2_per_s": 0.57, "isochoric_heat_capacity_MJ_per_m3_K": 2.26, "heat_carriers": {"median_free_path_nm": 9.0, "median_speed_km_per_s": 2.0, "median_lifetime_ps": 3.6, "percent_of_heat_capacity_that_carries_half_the_heat": 0.93}, "frequency_below_which_heat_is_carried_cm-1": {"50%": 44, "90%": 184}, "percent_of_heat_by_frequency_cm-1": {"0 to 50": 60, "50 to 100": 24, "100 to 150": 5, "150 to 200": 2, "200 to 250": 0, "250 to 300": 1, "300 to 350": 2, "350 to 400": 2, "over 400": 4}, "percent_of_heat_by_branch": {"1": 26, "2": 23, "3": 25, "4": 3, "5": 2, "6": 2, "7 to 36": 18}, "modes_that_carry_the_most_heat": [{"branch": 3, "at": "q = (1/9, 0, 0)", "equivalent_wavevectors": 4, "frequency_cm-1": 28, "speed_km_per_s": 4.2, "lifetime_ps": 12, "percent_of_heat": 4.8}, {"branch": 3, "at": "q = (1/9, 0, 1/5)", "equivalent_wavevectors": 8, "frequency_cm-1": 35, "speed_km_per_s": 4.0, "lifetime_ps": 7.2, "percent_of_heat": 3.9}, {"branch": 3, "at": "q = (0, 0, 1/5)", "equivalent_wavevectors": 2, "frequency_cm-1": 20, "speed_km_per_s": 3.8, "lifetime_ps": 24, "percent_of_heat": 2.8}, {"branch": 1, "at": "q = (1/9, 1/9, 0)", "equivalent_wavevectors": 4, "frequency_cm-1": 17, "speed_km_per_s": 2.5, "lifetime_ps": 24, "percent_of_heat": 2.6}, {"branch": 2, "at": "q = (1/9, 0, 0)", "equivalent_wavevectors": 4, "frequency_cm-1": 16, "speed_km_per_s": 3.0, "lifetime_ps": 13, "percent_of_heat": 2.5}, {"branch": 1, "at": "q = (1/9, 0, 1/5)", "equivalent_wavevectors": 8, "frequency_cm-1": 17, "speed_km_per_s": 1.9, "lifetime_ps": 17, "percent_of_heat": 2.2}, {"branch": 3, "at": "q = (1/9, 1/9, 1/5)", "equivalent_wavevectors": 8, "frequency_cm-1": 45, "speed_km_per_s": 3.8, "lifetime_ps": 4.7, "percent_of_heat": 2.1}, {"branch": 2, "at": "q = (1/9, 0, 1/5)", "equivalent_wavevectors": 8, "frequency_cm-1": 20, "speed_km_per_s": 2.5, "lifetime_ps": 9.7, "percent_of_heat": 2.1}], "heat_capacity_weighted_anharmonic_linewidth_percent_of_frequency": 5.2, "that_linewidth_without_four_phonon_scattering_percent": 3.4, "cubic_forces_at_classical_thermal_displacements_percent_of_harmonic": 20, "four_phonon_percent_of_heat_carrying_phonons_scattering": 18, "tunnelling_percent_of_conductivity": 27}, "structure": {"cell": {"a": 5.63, "c": 12.722}, "sites": [["Ba", "2a", 0, 0, 0], ["Ba", "2c", 0, 0.5, 0.25], ["W", "2b", 0, 0, 0.5], ["Mo", "2d", 0, 0.5, 0.75], ["O", "8g", 0.1229, 0.2697, 0.8279], ["O", "8g", 0.1229, 0.7676, 0.4218]], "relaxed_in": "r²SCAN", "starting_structure": "a guess, made by putting other elements into another crystal's structure, and relaxing or resizing it with learned potentials"}, "ground_state": {"method": "r²SCAN", "program": "dft", "energy_above_hull_meV_per_atom": 0, "magnetic_order": "none"}, "notes_on_the_results": {"notes": ["The conductivity would be 31% higher without four-phonon scattering, and unchanged in the relaxation-time approximation.", "Our own correction for the longest sound waves, which phono3py's mesh samples poorly, gives 9% of the conductivity.", "The grains' walls are taken to scatter every phonon. The conductivity in grains includes 0.35 W/(m K) of tunnelling, which was calculated again with the walls' scattering added to the modes' widths. The values by axis within one grain include tunnelling.", "Tunnelling isn't calculated again for the mean values without four-phonon scattering and with one isotope of each element, but is held at 0.35 W/(m K).", "By the fitted force constants, the lowest optical mode at Γ is 68 cm⁻¹, moving the atoms mostly along c, with 37% of its kinetic energy on W, 26% on Mo, 19% on Ba (16% on Ba1) and 18% on O (11% on O1); and the lowest mode of the waves that double the cell, at the zone-boundary point q = (0, 0, 1), is 45 cm⁻¹, moving the atoms mostly perpendicular to c, with 34% of its kinetic energy on Ba (19% on Ba1 and 15% on Ba2), 31% on W, 24% on O (14% on O2 and 11% on O1) and 11% on Mo. A mode can be low because its atoms are heavy, so these shares needn't show which atom is held most loosely.", "At 600 K its phonons are strongly damped. Heat then also shifts their frequencies, which is left out, and can change the value by a third or more.", "A separate calculation of its harmonic spectrum, by frozen waves, found no imaginary mode at its own wavevectors."]}, "run_times": {"this_property": ["Drawing of randomly displaced supercells: 2 s on 4 vCPUs (Intel Xeon).", "r²SCAN single point, 56 runs: from 6 s (48 atoms, 2×2×2 k-mesh) to 21 s (60 atoms, 9 k-points) on 16 vCPUs (AMD EPYC), summing to 10 min.", "r²SCAN single point, 66 runs: from 11 s (36 atoms, 4 k-points) to 30 s (60 atoms, 4 k-points) on 4 vCPUs (AMD EPYC), summing to 24 min.", "r²SCAN DFPT permittivity and Born charges with their ground state (12 atoms, 4×4×4 k-mesh, further k-points of its own for the field's response): 11 s on 16 vCPUs (AMD EPYC).", "phono3py and FourPhonon, phonon Boltzmann transport with three-phonon scattering and randomly sampled four-phonon processes, after a fit of force constants to given forces (12 atoms, 810 three-phonon q-points): 4.4 min on 16 vCPUs (AMD EPYC).", "Together these used 5.5 vCPU-hours."]}}